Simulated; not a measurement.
{"formula": "RhO2", "space_group": "P4_2/mnm", "property": "Raman spectrum", "method": {"name": "harmonic modes at Γ, from force constants by displacements in r²SCAN", "program": "The DFT code, with our own scripts for the modes and their symmetries", "known_error": "In our tests on 8 metals, half of 23 measured Raman lines were met within 2.1%, but three were 13 to 15% off."}, "notes": ["Only a few kinds of bond are examined in naming a mode's motion, so it may also stretch others.", "The lines' areas aren't calculated.", "Scattering by magnons is left out.", "The k-points can move a metal's low modes far: in our tests a denser mesh raised one by half in one metal, and made a large imaginary one real in another.", "The remaining notes are on the crystal's structure and ground state.", "Without a U, r²SCAN can turn an insulating oxide or halide with moments into a metal.", "r²SCAN can give a metal moments that are too large, or that the real one lacks, and can choose the wrong order."], "caution": "Some of these results are doubtful; see the notes after them.", "structure": {"cell": {"a": 4.495, "c": 3.089}, "sites": [["Rh", "2a", 0, 0, 0], ["O", "4f", 0.3063, 0.3063, 0]], "relaxed_in": "r²SCAN", "starting_structure": "a measured one from the Crystallography Open Database"}, "values": {"lines_allowed_by_symmetry": 4, "strongest_line_cm-1": null, "strongest_line_percent_of_area": null, "strongest_line_efficiency_1e-9_per_cm_per_sr": null, "total_efficiency_1e-9_per_cm_per_sr": null, "lines": [{"frequency_cm-1": 118, "symmetry": "B1g", "kinetic_energy_and_motion": "O 100%"}, {"frequency_cm-1": 552, "symmetry": "Eg", "kinetic_energy_and_motion": "O 100%; stretches Rh–O"}, {"frequency_cm-1": 689, "symmetry": "A1g", "kinetic_energy_and_motion": "O 100%; stretches Rh–O"}, {"frequency_cm-1": 729, "symmetry": "B2g", "kinetic_energy_and_motion": "O 100%; stretches Rh–O"}], "optical_modes_by_where_symmetry_allows_them": {"Raman": "A1g + B1g + B2g + Eg", "infrared": "A2u + 3Eu", "neither Raman nor infrared": "A2g + 2B1u"}}, "ground_state": {"method": "r²SCAN", "program": "dft", "energy_above_hull_meV_per_atom": 0, "magnetic_order": "ferromagnetic", "kind_of_order_is_decided_in_this_method": false}, "notes_on_the_results": {"notes": ["In r²SCAN the crystal has no gap, so any laser would be in resonance.", "A separate calculation of its harmonic spectrum, by frozen waves, found no imaginary mode at its own wavevectors.", "The remaining notes are on the crystal's structure and ground state.", "The magnetic order is undecided, since the lowest states are too close to rank with confidence.", "The ground state leaves out spin–orbit coupling, which is strong on Rh, and can change or remove the moments, and with them the order and any gap."]}, "run_times": {"this_property": ["r²SCAN finite-difference Γ-point phonons with their ground state (6 atoms, 1,408 k-points, spin-polarised): 1.9 min on 16 vCPUs (AMD EPYC)."]}}